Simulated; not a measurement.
{"formula": "Li2AgSn2", "space_group": "I4_1/amd", "property": "Seebeck coefficient against doping and temperature", "of": {"carriers": "holes"}, "method": {"name": "Boltzmann equation at a constant relaxation time, on r²SCAN's bands with spin–orbit coupling", "program": "The DFT code and BoltzTraP2 26.3.1", "known_error": "In our tests on six undoped semimetals at 300 K, it had the wrong sign in four, and missed the measured coefficients by 9 to 177 μV/K. In later tests with the DFT code on ScAs and WSi₂, whose bands overlap by over 1 eV, it had the right signs, and missed their small coefficients by up to 7 μV/K. Our only test on a doped crystal whose bands overlap by over 0.1 eV in r²SCAN was Cu₃SbSe₄, which is really a semiconductor, and there it missed measured coefficients by up to 340 μV/K. Our checks add no k-points between the lines that a note describes, so a value can occasionally be off by several times what they show, above all where many bands cross near an edge, as in a supercell."}, "notes": ["Each mass is that of one parabolic band with as many holes and the same conductivity or Seebeck coefficient. Those are of the holes alone, and count the undoped crystal's own among them.", "The values without an axis are for grains of all orientations side by side.", "While one sign of carrier conducts, the coefficient depends on how the relaxation time changes with energy, and not on its length. The second set of values has scattering in proportion to the density of states, which in doped crystals missed measurements by more, nearly always falling short, and sometimes had the wrong sign. Among undoped semimetals it had the measured sign in CoSi, NbP, NbAs, TaAs and ScAs, but on r²SCAN's bands not in Fe₂VAl.", "Doping only moves the Fermi level in the static crystal's bands, which is crude at 10²¹ per cm³. Phonon drag and polarons are left out, and whether the crystal can be so doped or so heated isn't calculated."], "caution": "Some of these results are doubtful; see the notes after them.", "values": {"net_doping_per_cm3": [1e+18, 1e+19, 1e+20, 1e+21], "seebeck_coefficient_microvolt_per_K": {"300 K": [6, 6, 6, 5], "600 K": [10, 10, 10, 9], "900 K": [14, 14, 14, 13]}, "seebeck_coefficient_with_scattering_by_density_of_states_microvolt_per_K": {"300 K": [-9, -9, -9, -4], "600 K": [-11, -11, -11, -8], "900 K": [-12, -12, -12, -12]}, "seebeck_coefficient_by_axis_microvolt_per_K": {"a": {"300 K": [5, 5, 5, 5], "600 K": [9, 9, 9, 9], "900 K": [13, 13, 13, 12]}, "c": {"300 K": [8, 8, 8, 6], "600 K": [14, 14, 13, 10], "900 K": [19, 18, 18, 15]}}, "conductivity_over_relaxation_time_1e18_per_ohm_m_s": {"300 K": [380, 380, 390, 410], "600 K": [380, 380, 390, 410], "900 K": [380, 380, 390, 410]}, "conductivity_over_relaxation_time_by_axis_1e18_per_ohm_m_s": {"a": {"300 K": [440, 440, 440, 460], "600 K": [440, 440, 440, 460], "900 K": [440, 440, 440, 460]}, "c": {"300 K": [280, 280, 280, 310], "600 K": [280, 280, 280, 300], "900 K": [280, 280, 280, 300]}}, "undoped_seebeck_coefficient_microvolt_per_K": {"300 K": 6, "600 K": 10, "900 K": 14}, "undoped_seebeck_coefficient_with_scattering_by_density_of_states_microvolt_per_K": {"300 K": -9, "600 K": -11, "900 K": -12}, "undoped_seebeck_coefficient_by_axis_microvolt_per_K": {"a": {"300 K": 5, "600 K": 9, "900 K": 13}, "c": {"300 K": 8, "600 K": 14, "900 K": 19}}, "undoped_conductivity_over_relaxation_time_1e18_per_ohm_m_s": {"300 K": 380, "600 K": 380, "900 K": 380}, "undoped_conductivity_over_relaxation_time_by_axis_1e18_per_ohm_m_s": {"a": {"300 K": 440, "600 K": 440, "900 K": 440}, "c": {"300 K": 280, "600 K": 280, "900 K": 280}}, "undoped_carriers_of_each_sign_per_cm3": {"300 K": 4.2e+21, "600 K": 4.2e+21, "900 K": 4.2e+21}, "fermi_level_below_the_valence_band_top_eV": {"300 K": [1.48, 1.48, 1.49, 1.57], "600 K": [1.47, 1.48, 1.48, 1.56], "900 K": [1.47, 1.47, 1.48, 1.56]}, "conductivity_mass_in_electron_masses": {"300 K": [0.45, 0.45, 0.45, 0.47], "600 K": [0.46, 0.46, 0.46, 0.48], "900 K": [0.46, 0.46, 0.46, 0.49]}, "seebeck_mass_in_electron_masses": {"300 K": [0.86, 0.86, 0.88, 0.85], "600 K": [0.81, 0.81, 0.81, 0.78], "900 K": [0.77, 0.77, 0.77, 0.75]}, "highest_power_factor_over_relaxation_time_1e10_W_per_m_K2_s": {"300 K": 1.3, "600 K": null, "900 K": 7.8}, "doping_at_that_power_factor_per_cm3": {"300 K": 4e+20, "600 K": null, "900 K": 1e+17}, "seebeck_coefficient_at_that_power_factor_microvolt_per_K": {"300 K": 6, "600 K": null, "900 K": 14}, "overlap_of_these_bands_eV": 3.54}, "structure": {"origin_choice": 2, "cell": {"a": 4.57, "c": 20.14}, "sites": [["Li", "8e", 0, 0.25, 0.0502], ["Ag", "4a", 0, 0.75, 0.125], ["Sn", "8e", 0, 0.25, 0.2035]], "relaxed_in": "r²SCAN", "starting_structure": "a calculated one from the Materials Project"}, "ground_state": {"method": "r²SCAN", "program": "dft", "energy_above_hull_meV_per_atom": 0, "magnetic_order": "none"}, "notes_on_the_results": {"notes": ["The undoped crystal's own electrons and holes change the coefficient by 10 μV/K or more up to 10²¹ per cm³ at 300 K, up to 10²¹ at 600 K and up to 10²¹ at 900 K, and the second set's often at heavier doping and lower temperature too. Those values hang on the overlap, and on giving electrons and holes the same relaxation time. r²SCAN can close a real gap.", "The bands have an overlap of 3.54 eV, against an overlap of 3.68 eV without spin–orbit coupling. A narrow gap or an overlap can change much with the method, and these results with it.", "Within 0.3 eV of their top, the valence bands have maxima at a point near k = (0, 0, 0.17) (2 valleys). Here k is in the reciprocal axes of the conventional cell. Valleys with a barrier of under 15 meV between them count as one. Where two bands cross, the interpolation can make the crossing look like a valley.", "The sums count the calculated bands' states within 1.2 eV of the band edges, with BoltzTraP2's limit on the Fermi function's argument (fd._FD_XMAX) set to 60. For the second set, our script finds the mean squared velocity at each energy in bins of 0.005 meV, on up to eight randomly shifted k-meshes.", "BoltzTraP2 interpolated the bands from 2,037 k-points that symmetry leaves distinct, and misses further points in and around the overlap by about 3 meV. The crystal's lattice planes lie up to 10.1 Å apart, so each k-point near a band edge was put on a line of 12 across the zone, at right angles to those planes. As a check, the sums were repeated with lines of half as many, and with a Fourier series that is smoother from one line to the next, and on a coarser mesh of the interpolated bands, each time with other random shifts. That changes the given tables of Seebeck coefficients and conductivities by 1% or less, with a coefficient's size taken as at least 86 μV/K and at most 500. Any that it changes by over 5%, or doesn't give, is null, as is an axis's coefficient wherever its conductivity is. So is any mass or power factor that rests on one, or itself changes by over 10%, or whose best doping isn't settled.", "If the real crystal has a gap, even HSE06 may leave it too narrow or closed, since the structure was relaxed without one, which can move the bonds that set it.", "The undoped values hang on the overlap, and the coefficient above all on the assumption that electrons and holes have the same relaxation time. At 300, 600 and 900 K the two sets disagree even in its sign, so the bands alone don't settle it.", "The highest power factor is sought among the dopings of 10¹⁷ to 10²¹ per cm³ that give the coefficient the carriers' own sign, and leave the Fermi level within 0.5 eV of the overlap. At 900 K it is still rising at one of those limits. At 300 and 900 K its coefficient is under 100 μV/K in size, so the carriers' own conduction of heat would leave a poor thermoelectric."]}, "run_times": {"this_property": ["r²SCAN+SOC single point with band energies, 4 runs (10 atoms, 243 k-points): from 14 s (bands at 30 k-points) to 47 s (bands at 258 k-points) on 16 vCPUs (AMD EPYC), summing to 2.3 min.", "r²SCAN+SOC single point with band energies, 6 runs (10 atoms, 243 k-points): from 71 s (bands at 226 k-points) to 3.0 min (bands at 225 k-points) on 16 vCPUs (Intel Xeon), summing to 11 min.", "BoltzTraP2, band interpolation and Boltzmann transport, 4 runs (10 atoms, 12 bands): from 66 s to 2.7 min (both of those: 2,037 irreducible k-points) on 4 vCPUs (Intel Xeon), summing to 7.4 min.", "BoltzTraP2, band interpolation and search for valleys (10 atoms, 12 bands, 689 irreducible k-points): 13 s on 4 vCPUs (Intel Xeon).", "Together these used 4.2 vCPU-hours."]}}